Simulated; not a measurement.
{"series": "addition to dangling bonds, as the crystal changes (reaction: C₂H₂(g) → C₂H₂*; face: (001)-2×1; cover of the other sites: H; other atom's group: H)", "what_changes": "the crystal", "about": "These values are gathered from the members' own records, and the series may have further members that aren't given here. A pair of members is compared in the methods that have both. The methods disagree on it if two put it in opposite orders, each by more than any stated margin, and it's otherwise too close to tell if one is within that margin. Signs are counted likewise. A percentage is null where the mean size is within the margin. Agreement between methods doesn't show that they're right.", "quantities": [{"quantity": "the barrier from the lowest earlier minimum on the surface to the saddle, in eV", "methods_and_checks": [{"for": ["3C-SiC, at a bare Si atom"], "about": "Plane-wave PAW DFT on slabs in the DFT code, with no zero-point terms. A learned potential proposed the structures, r²SCAN+rVV10 converged them, and any other method is a single point on those. This sort of step missed our check against measurements. Against the measured activation energy of acetylene's sticking on Si(001), with zero-point terms added and the lowest of our mechanisms, r²SCAN+rVV10 was 0.50 eV too low (311% of its size). On the same structures the error was 0.48 eV (302%) in HSE06-D3(BJ), 0.41 eV (255%) in rev-vdW-DF2, 0.01 eV (6%) in RPBE. An apparent activation energy of sticking is only a rough measure of the saddle's energy from the gas. RPBE has no dispersion term, so can put a state that dispersion binds, as it does a large adsorbed molecule, far too high. The methods' agreement is therefore also counted without it."}, {"for": ["diamond, at a bare C atom"], "about": "Plane-wave PAW DFT on slabs in the DFT code, with no zero-point terms. A learned potential proposed the structures, r²SCAN+rVV10 converged them, and any other method is a single point on those. This sort of step missed our check against measurements. Against the measured activation energy of acetylene's sticking on Si(001), with zero-point terms added and the lowest of our mechanisms, r²SCAN+rVV10 was 0.50 eV too low (311% of its size). On the same structures the error was 0.48 eV (302%) in HSE06-D3(BJ), 0.41 eV (255%) in rev-vdW-DF2, 0.01 eV (6%) in RPBE. An apparent activation energy of sticking is only a rough measure of the saddle's energy from the gas. RPBE has no dispersion term, so can put a state that dispersion binds, as it does a large adsorbed molecule, far too high. The methods' agreement is therefore also counted without it. A value “on a cluster” is a hybrid's on the slab, corrected to the named method on a cluster that is cut from it, and so isn't independent of that hybrid's."}], "members": [{"member": "3C-SiC, at a bare Si atom", "r²SCAN+rVV10": 0.11, "HSE06-D3(BJ)": 0.11, "rev-vdW-DF2": 0.1, "RPBE": 0.21, "ωB97M-V": 0.2}, {"member": "diamond, at a bare C atom", "r²SCAN+rVV10": 0.22, "CCSD(T) on a cluster": 0.31, "HSE06-D3(BJ)": 0.28, "rev-vdW-DF2": 0.2, "RPBE": 0.46, "ωB97M-V": 0.31}], "agreement": {"margin": 0.03, "all methods but RPBE and CCSD(T) on a cluster": {"on_each_member's_sign": {"agree": 2, "disagree": 0}, "on_each_pair's_order": {"agree": 1, "disagree": 0}}, "all methods": {"on_each_member's_sign": {"agree": 2, "disagree": 0}, "on_each_pair's_order": {"agree": 1, "disagree": 0}}, "HSE06-D3(BJ) against r²SCAN+rVV10": {"on_each_member's_sign": {"agree": 2, "disagree": 0}, "on_each_pair's_order": {"agree": 1, "disagree": 0}, "mean_difference": 0.03, "mean_absolute_difference_as_percent_of_the_mean_size": 18.2, "mean_absolute_difference_in_changes_between_members_as_percent_of_their_mean_size": 54.5}, "rev-vdW-DF2 against r²SCAN+rVV10": {"on_each_member's_sign": {"agree": 2, "disagree": 0}, "on_each_pair's_order": {"agree": 1, "disagree": 0}, "mean_difference": -0.015, "mean_absolute_difference_as_percent_of_the_mean_size": 9.1, "mean_absolute_difference_in_changes_between_members_as_percent_of_their_mean_size": 9.1}, "ωB97M-V against r²SCAN+rVV10": {"on_each_member's_sign": {"agree": 2, "disagree": 0}, "on_each_pair's_order": {"agree": 1, "disagree": 0}, "mean_difference": 0.09, "mean_absolute_difference_as_percent_of_the_mean_size": 54.5, "mean_absolute_difference_in_changes_between_members_as_percent_of_their_mean_size": 0.0}, "RPBE against r²SCAN+rVV10": {"on_each_member's_sign": {"agree": 2, "disagree": 0}, "on_each_pair's_order": {"agree": 1, "disagree": 0}, "mean_difference": 0.17, "mean_absolute_difference_as_percent_of_the_mean_size": 103.0, "mean_absolute_difference_in_changes_between_members_as_percent_of_their_mean_size": 127.3}}}, {"quantity": "the largest rise on the whole way from the reactants to the products, any desorption included, in eV", "methods_and_checks": [{"for": ["3C-SiC, at a bare Si atom"], "about": "Plane-wave PAW DFT on slabs in the DFT code, with no zero-point terms. A learned potential proposed the structures, r²SCAN+rVV10 converged them, and any other method is a single point on those. This sort of step missed our check against measurements. Against the measured activation energy of acetylene's sticking on Si(001), with zero-point terms added and the lowest of our mechanisms, r²SCAN+rVV10 was 0.50 eV too low (311% of its size). On the same structures the error was 0.48 eV (302%) in HSE06-D3(BJ), 0.41 eV (255%) in rev-vdW-DF2, 0.01 eV (6%) in RPBE. An apparent activation energy of sticking is only a rough measure of the saddle's energy from the gas. RPBE has no dispersion term, so can put a state that dispersion binds, as it does a large adsorbed molecule, far too high. The methods' agreement is therefore also counted without it."}, {"for": ["diamond, at a bare C atom"], "about": "Plane-wave PAW DFT on slabs in the DFT code, with no zero-point terms. A learned potential proposed the structures, r²SCAN+rVV10 converged them, and any other method is a single point on those. This sort of step missed our check against measurements. Against the measured activation energy of acetylene's sticking on Si(001), with zero-point terms added and the lowest of our mechanisms, r²SCAN+rVV10 was 0.50 eV too low (311% of its size). On the same structures the error was 0.48 eV (302%) in HSE06-D3(BJ), 0.41 eV (255%) in rev-vdW-DF2, 0.01 eV (6%) in RPBE. An apparent activation energy of sticking is only a rough measure of the saddle's energy from the gas. RPBE has no dispersion term, so can put a state that dispersion binds, as it does a large adsorbed molecule, far too high. The methods' agreement is therefore also counted without it. A value “on a cluster” is a hybrid's on the slab, corrected to the named method on a cluster that is cut from it, and so isn't independent of that hybrid's."}], "members": [{"member": "3C-SiC, at a bare Si atom", "r²SCAN+rVV10": 0.11, "HSE06-D3(BJ)": 0.11, "rev-vdW-DF2": 0.1, "RPBE": 0.3, "ωB97M-V": 0.2}, {"member": "diamond, at a bare C atom", "r²SCAN+rVV10": 0.22, "CCSD(T) on a cluster": 0.31, "HSE06-D3(BJ)": 0.28, "rev-vdW-DF2": 0.2, "RPBE": 0.46, "ωB97M-V": 0.31}], "agreement": {"margin": 0.03, "all methods but RPBE and CCSD(T) on a cluster": {"on_each_member's_sign": {"agree": 2, "disagree": 0}, "on_each_pair's_order": {"agree": 1, "disagree": 0}}, "all methods": {"on_each_member's_sign": {"agree": 2, "disagree": 0}, "on_each_pair's_order": {"agree": 1, "disagree": 0}}, "HSE06-D3(BJ) against r²SCAN+rVV10": {"on_each_member's_sign": {"agree": 2, "disagree": 0}, "on_each_pair's_order": {"agree": 1, "disagree": 0}, "mean_difference": 0.03, "mean_absolute_difference_as_percent_of_the_mean_size": 18.2, "mean_absolute_difference_in_changes_between_members_as_percent_of_their_mean_size": 54.5}, "rev-vdW-DF2 against r²SCAN+rVV10": {"on_each_member's_sign": {"agree": 2, "disagree": 0}, "on_each_pair's_order": {"agree": 1, "disagree": 0}, "mean_difference": -0.015, "mean_absolute_difference_as_percent_of_the_mean_size": 9.1, "mean_absolute_difference_in_changes_between_members_as_percent_of_their_mean_size": 9.1}, "ωB97M-V against r²SCAN+rVV10": {"on_each_member's_sign": {"agree": 2, "disagree": 0}, "on_each_pair's_order": {"agree": 1, "disagree": 0}, "mean_difference": 0.09, "mean_absolute_difference_as_percent_of_the_mean_size": 54.5, "mean_absolute_difference_in_changes_between_members_as_percent_of_their_mean_size": 0.0}, "RPBE against r²SCAN+rVV10": {"on_each_member's_sign": {"agree": 2, "disagree": 0}, "on_each_pair's_order": {"agree": 1, "disagree": 0}, "mean_difference": 0.215, "mean_absolute_difference_as_percent_of_the_mean_size": 130.3, "mean_absolute_difference_in_changes_between_members_as_percent_of_their_mean_size": 45.5}}}, {"quantity": "the saddle's energy from the gas, in eV", "methods_and_checks": [{"for": ["3C-SiC, at a bare Si atom"], "about": "Plane-wave PAW DFT on slabs in the DFT code, with no zero-point terms. A learned potential proposed the structures, r²SCAN+rVV10 converged them, and any other method is a single point on those. This sort of step missed our check against measurements. Against the measured activation energy of acetylene's sticking on Si(001), with zero-point terms added and the lowest of our mechanisms, r²SCAN+rVV10 was 0.50 eV too low (311% of its size). On the same structures the error was 0.48 eV (302%) in HSE06-D3(BJ), 0.41 eV (255%) in rev-vdW-DF2, 0.01 eV (6%) in RPBE. An apparent activation energy of sticking is only a rough measure of the saddle's energy from the gas. RPBE has no dispersion term, so can put a state that dispersion binds, as it does a large adsorbed molecule, far too high. The methods' agreement is therefore also counted without it."}, {"for": ["diamond, at a bare C atom"], "about": "Plane-wave PAW DFT on slabs in the DFT code, with no zero-point terms. A learned potential proposed the structures, r²SCAN+rVV10 converged them, and any other method is a single point on those. This sort of step missed our check against measurements. Against the measured activation energy of acetylene's sticking on Si(001), with zero-point terms added and the lowest of our mechanisms, r²SCAN+rVV10 was 0.50 eV too low (311% of its size). On the same structures the error was 0.48 eV (302%) in HSE06-D3(BJ), 0.41 eV (255%) in rev-vdW-DF2, 0.01 eV (6%) in RPBE. An apparent activation energy of sticking is only a rough measure of the saddle's energy from the gas. RPBE has no dispersion term, so can put a state that dispersion binds, as it does a large adsorbed molecule, far too high. The methods' agreement is therefore also counted without it. A value “on a cluster” is a hybrid's on the slab, corrected to the named method on a cluster that is cut from it, and so isn't independent of that hybrid's."}], "members": [{"member": "3C-SiC, at a bare Si atom", "r²SCAN+rVV10": -0.07, "HSE06-D3(BJ)": -0.11, "rev-vdW-DF2": -0.06, "RPBE": 0.3, "ωB97M-V": -0.01}, {"member": "diamond, at a bare C atom", "r²SCAN+rVV10": -0.01, "CCSD(T) on a cluster": 0.06, "HSE06-D3(BJ)": 0.03, "rev-vdW-DF2": -0.03, "RPBE": 0.46, "ωB97M-V": 0.07}], "agreement": {"margin": 0.03, "all methods but RPBE and CCSD(T) on a cluster": {"on_each_member's_sign": {"agree": 0, "disagree": 0, "too_close_to_tell": 2}, "on_each_pair's_order": {"agree": 0, "disagree": 0, "too_close_to_tell": 1}}, "all methods": {"on_each_member's_sign": {"agree": 0, "disagree": 1, "too_close_to_tell": 1}, "on_each_pair's_order": {"agree": 0, "disagree": 0, "too_close_to_tell": 1}}, "HSE06-D3(BJ) against r²SCAN+rVV10": {"on_each_member's_sign": {"agree": 1, "disagree": 0, "too_close_to_tell": 1}, "on_each_pair's_order": {"agree": 1, "disagree": 0}, "mean_difference": 0.0, "mean_absolute_difference_as_percent_of_the_mean_size": 100.0, "mean_absolute_difference_in_changes_between_members_as_percent_of_their_mean_size": 133.3}, "rev-vdW-DF2 against r²SCAN+rVV10": {"on_each_member's_sign": {"agree": 1, "disagree": 0, "too_close_to_tell": 1}, "on_each_pair's_order": {"agree": 0, "disagree": 0, "too_close_to_tell": 1}, "mean_difference": -0.005, "mean_absolute_difference_as_percent_of_the_mean_size": 37.5, "mean_absolute_difference_in_changes_between_members_as_percent_of_their_mean_size": 50.0}, "ωB97M-V against r²SCAN+rVV10": {"on_each_member's_sign": {"agree": 0, "disagree": 0, "too_close_to_tell": 2}, "on_each_pair's_order": {"agree": 1, "disagree": 0}, "mean_difference": 0.07, "mean_absolute_difference_as_percent_of_the_mean_size": 175.0, "mean_absolute_difference_in_changes_between_members_as_percent_of_their_mean_size": 33.3}, "RPBE against r²SCAN+rVV10": {"on_each_member's_sign": {"agree": 0, "disagree": 1, "too_close_to_tell": 1}, "on_each_pair's_order": {"agree": 1, "disagree": 0}, "mean_difference": 0.42, "mean_absolute_difference_as_percent_of_the_mean_size": 1050.0, "mean_absolute_difference_in_changes_between_members_as_percent_of_their_mean_size": 166.7}}}, {"quantity": "the adsorption energy, in eV", "methods_and_checks": [{"for": ["3C-SiC, at a bare Si atom"], "about": "Plane-wave PAW DFT on slabs in the DFT code, with no zero-point terms. A learned potential proposed the structures, r²SCAN+rVV10 converged them, and any other method is a single point on those. This sort of step missed our check against measurements. Against the measured activation energy of acetylene's sticking on Si(001), with zero-point terms added and the lowest of our mechanisms, r²SCAN+rVV10 was 0.50 eV too low (311% of its size). On the same structures the error was 0.48 eV (302%) in HSE06-D3(BJ), 0.41 eV (255%) in rev-vdW-DF2, 0.01 eV (6%) in RPBE. An apparent activation energy of sticking is only a rough measure of the saddle's energy from the gas. RPBE has no dispersion term, so can put a state that dispersion binds, as it does a large adsorbed molecule, far too high. The methods' agreement is therefore also counted without it."}, {"for": ["diamond, at a bare C atom"], "about": "Plane-wave PAW DFT on slabs in the DFT code, with no zero-point terms. A learned potential proposed the structures, r²SCAN+rVV10 converged them, and any other method is a single point on those. This sort of step missed our check against measurements. Against the measured activation energy of acetylene's sticking on Si(001), with zero-point terms added and the lowest of our mechanisms, r²SCAN+rVV10 was 0.50 eV too low (311% of its size). On the same structures the error was 0.48 eV (302%) in HSE06-D3(BJ), 0.41 eV (255%) in rev-vdW-DF2, 0.01 eV (6%) in RPBE. An apparent activation energy of sticking is only a rough measure of the saddle's energy from the gas. RPBE has no dispersion term, so can put a state that dispersion binds, as it does a large adsorbed molecule, far too high. The methods' agreement is therefore also counted without it. A value “on a cluster” is a hybrid's on the slab, corrected to the named method on a cluster that is cut from it, and so isn't independent of that hybrid's."}], "members": [{"member": "3C-SiC, at a bare Si atom", "r²SCAN+rVV10": -0.17, "HSE06-D3(BJ)": -0.22, "rev-vdW-DF2": -0.17, "RPBE": 0.09, "ωB97M-V": -0.21}, {"member": "diamond, at a bare C atom", "r²SCAN+rVV10": -0.23, "CCSD(T) on a cluster": -0.24, "HSE06-D3(BJ)": -0.25, "rev-vdW-DF2": -0.23, "RPBE": 0.0, "ωB97M-V": -0.24}], "agreement": {"margin": 0.03, "all methods but RPBE and CCSD(T) on a cluster": {"on_each_member's_sign": {"agree": 2, "disagree": 0}, "on_each_pair's_order": {"agree": 0, "disagree": 0, "too_close_to_tell": 1}}, "all methods": {"on_each_member's_sign": {"agree": 0, "disagree": 1, "too_close_to_tell": 1}, "on_each_pair's_order": {"agree": 0, "disagree": 0, "too_close_to_tell": 1}}, "HSE06-D3(BJ) against r²SCAN+rVV10": {"on_each_member's_sign": {"agree": 2, "disagree": 0}, "on_each_pair's_order": {"agree": 0, "disagree": 0, "too_close_to_tell": 1}, "mean_difference": -0.035, "mean_absolute_difference_as_percent_of_the_mean_size": 17.5, "mean_absolute_difference_in_changes_between_members_as_percent_of_their_mean_size": 50.0}, "rev-vdW-DF2 against r²SCAN+rVV10": {"on_each_member's_sign": {"agree": 2, "disagree": 0}, "on_each_pair's_order": {"agree": 1, "disagree": 0}, "mean_difference": 0.0, "mean_absolute_difference_as_percent_of_the_mean_size": 0.0, "mean_absolute_difference_in_changes_between_members_as_percent_of_their_mean_size": 0.0}, "ωB97M-V against r²SCAN+rVV10": {"on_each_member's_sign": {"agree": 2, "disagree": 0}, "on_each_pair's_order": {"agree": 0, "disagree": 0, "too_close_to_tell": 1}, "mean_difference": -0.025, "mean_absolute_difference_as_percent_of_the_mean_size": 12.5, "mean_absolute_difference_in_changes_between_members_as_percent_of_their_mean_size": 50.0}, "RPBE against r²SCAN+rVV10": {"on_each_member's_sign": {"agree": 0, "disagree": 1, "too_close_to_tell": 1}, "on_each_pair's_order": {"agree": 1, "disagree": 0}, "mean_difference": 0.245, "mean_absolute_difference_as_percent_of_the_mean_size": 122.5, "mean_absolute_difference_in_changes_between_members_as_percent_of_their_mean_size": 50.0}}}, {"quantity": "the reaction energy, in eV", "methods_and_checks": [{"for": ["3C-SiC, at a bare Si atom"], "about": "Plane-wave PAW DFT on slabs in the DFT code, with no zero-point terms. A learned potential proposed the structures, r²SCAN+rVV10 converged them, and any other method is a single point on those. This sort of step missed our check against measurements. Against the measured activation energy of acetylene's sticking on Si(001), with zero-point terms added and the lowest of our mechanisms, r²SCAN+rVV10 was 0.50 eV too low (311% of its size). On the same structures the error was 0.48 eV (302%) in HSE06-D3(BJ), 0.41 eV (255%) in rev-vdW-DF2, 0.01 eV (6%) in RPBE. An apparent activation energy of sticking is only a rough measure of the saddle's energy from the gas. RPBE has no dispersion term, so can put a state that dispersion binds, as it does a large adsorbed molecule, far too high. The methods' agreement is therefore also counted without it."}, {"for": ["diamond, at a bare C atom"], "about": "Plane-wave PAW DFT on slabs in the DFT code, with no zero-point terms. A learned potential proposed the structures, r²SCAN+rVV10 converged them, and any other method is a single point on those. This sort of step missed our check against measurements. Against the measured activation energy of acetylene's sticking on Si(001), with zero-point terms added and the lowest of our mechanisms, r²SCAN+rVV10 was 0.50 eV too low (311% of its size). On the same structures the error was 0.48 eV (302%) in HSE06-D3(BJ), 0.41 eV (255%) in rev-vdW-DF2, 0.01 eV (6%) in RPBE. An apparent activation energy of sticking is only a rough measure of the saddle's energy from the gas. RPBE has no dispersion term, so can put a state that dispersion binds, as it does a large adsorbed molecule, far too high. The methods' agreement is therefore also counted without it. A value “on a cluster” is a hybrid's on the slab, corrected to the named method on a cluster that is cut from it, and so isn't independent of that hybrid's."}], "members": [{"member": "3C-SiC, at a bare Si atom", "r²SCAN+rVV10": -1.13, "HSE06-D3(BJ)": -1.24, "rev-vdW-DF2": -0.92, "RPBE": -0.46, "ωB97M-V": -1.05}, {"member": "diamond, at a bare C atom", "r²SCAN+rVV10": -1.5, "CCSD(T) on a cluster": -1.42, "HSE06-D3(BJ)": -1.56, "rev-vdW-DF2": -1.4, "RPBE": -0.73, "ωB97M-V": -1.45}], "agreement": {"margin": 0.03, "all methods but RPBE and CCSD(T) on a cluster": {"on_each_member's_sign": {"agree": 2, "disagree": 0}, "on_each_pair's_order": {"agree": 1, "disagree": 0}}, "all methods": {"on_each_member's_sign": {"agree": 2, "disagree": 0}, "on_each_pair's_order": {"agree": 1, "disagree": 0}}, "HSE06-D3(BJ) against r²SCAN+rVV10": {"on_each_member's_sign": {"agree": 2, "disagree": 0}, "on_each_pair's_order": {"agree": 1, "disagree": 0}, "mean_difference": -0.085, "mean_absolute_difference_as_percent_of_the_mean_size": 6.5, "mean_absolute_difference_in_changes_between_members_as_percent_of_their_mean_size": 13.5}, "rev-vdW-DF2 against r²SCAN+rVV10": {"on_each_member's_sign": {"agree": 2, "disagree": 0}, "on_each_pair's_order": {"agree": 1, "disagree": 0}, "mean_difference": 0.155, "mean_absolute_difference_as_percent_of_the_mean_size": 11.8, "mean_absolute_difference_in_changes_between_members_as_percent_of_their_mean_size": 29.7}, "ωB97M-V against r²SCAN+rVV10": {"on_each_member's_sign": {"agree": 2, "disagree": 0}, "on_each_pair's_order": {"agree": 1, "disagree": 0}, "mean_difference": 0.065, "mean_absolute_difference_as_percent_of_the_mean_size": 4.9, "mean_absolute_difference_in_changes_between_members_as_percent_of_their_mean_size": 8.1}, "RPBE against r²SCAN+rVV10": {"on_each_member's_sign": {"agree": 2, "disagree": 0}, "on_each_pair's_order": {"agree": 1, "disagree": 0}, "mean_difference": 0.72, "mean_absolute_difference_as_percent_of_the_mean_size": 54.8, "mean_absolute_difference_in_changes_between_members_as_percent_of_their_mean_size": 27.0}}}]}